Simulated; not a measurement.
{"material": "amorphous SiO₂/largely crystalline HfO₂ with an oxide layer of 75% Nb and 25% Y", "family": "dipole layers between amorphous silica and largely crystalline hafnia", "design": {"dopant": "Y", "codopant": "Nb", "share": 75}, "added_cations_1e14_per_cm2": {"Nb": 5.44, "Y": 1.81}, "method": "Learned potentials made this structure. NEP89 quenched the two films, and PET-MAD relaxed them, and then, with every mass set to 25 u, melted the middle of the stack at 5000 K, held it at 3200 K for 4.5 ps, cooled it to 1400 K in 9 ps and then to 100 K, and relaxed it. r²SCAN at 500 eV (PAW, Γ point, dipole correction) then relaxed it for up to 12 steps, towards 0.12 eV/Å. Atoms tagged 0 stayed where the potentials put them, and those tagged 2 moved as one body. The undoped stacks' and crystalline oxides' values were calculated beforehand in the DFT code, with the same PAW files. A threshold shift is the vacuum step of a blank, which is the same stack with a layer of HfO₂, less this stack's.", "check_against_measurements": "This method missed its check: for six elements, differences between mean shifts were 0.32 V off, where 0.25 was allowed and predicting no change gives 0.44. That supports a large change's direction, and not its size. The other quantities are unchecked. No measured shift was compared for Nb. Measured with Y alone, in other stacks: −0.14 V for 0.1 nm of its oxide, and −0.22 V for 0.7 nm (Zheng et al., IEEE Transactions on Electron Devices, 2022).", "limits": "There is no silicon channel, gate metal or fixed charge, and the layer was put at the interface by hand. The potentials have no explicit long-range electrostatics. PET-MAD's energies favour large dipoles more than r²SCAN's do, so it probably exaggerates differences between layers. The slab's free faces can set its gap. The melt's height is fixed by an assumed volume for each oxide, which the added thickness mostly repeats.", "note": "This is one small glass. Its step scatters from glass to glass by 0.6 to 1.2 V, depending on the layer, so only the mean of many is a prediction. A state's shares are as the DFT code divides it among the atoms, and another division would give other shares.", "zero_of_the_shifts": "The blank only adds HfO₂ to HfO₂, which should shift nothing, yet its vacuum step lies 0.26 ± 0.05 V from that of the stack with no layer, for an unknown cause. So the zero of these shifts is unsure by about that much, and those from the blank were mostly more negative than the measured ones. This layer's mean shift is negative from the blank and positive from the stack with no layer, so the calculation doesn't show which way it moves a threshold.", "threshold_shift_of_all_cells_V": {"mean": -0.268, "standard_error": 0.062, "cells": 126, "mean_from_the_stack_with_no_layer": 0.007}, "r2SCAN": {"vacuum_step_hafnia_less_silica_eV": -0.753, "slab_gap_eV": 2.699, "highest_filled_state_shares": {"O": 0.95, "Si": 0.0, "Hf": 0.05, "Nb": 0.0, "Y": 0.0}, "lowest_empty_state_shares": {"O": 0.33, "Si": 0.01, "Hf": 0.02, "Nb": 0.64, "Y": 0.0}, "threshold_shift_V": -0.74, "largest_force_left_eV_per_angstrom": 0.11, "dopants": {"Nb": {"effective_coordination_number": 4.78, "oxygen_bond_angstrom": 1.923, "share_of_its_oxygens_on_Si": 0.16, "share_of_its_oxygens_on_Hf": 0.68}, "Y": {"effective_coordination_number": 5.16, "oxygen_bond_angstrom": 2.3, "share_of_its_oxygens_on_Si": 0.33, "share_of_its_oxygens_on_Hf": 0.67}}, "Si_O_Si_bridges": 43, "oxygens_on_one_Si": 10, "O_O_bonds": 0}, "HSE06_on_that_structure": {"vacuum_step_hafnia_less_silica_eV": -0.827, "slab_gap_eV": 3.759}, "structure_from_the_learned_potentials": {"cell_angstrom": [10.5, 10.5, 30.0], "elements": "O Si Si O O Si Si O O Si O O Si O O O O O Si O O O O O O O O O Si O O Si O O O Si Si O O O Si O O O Si O O Si O O Si Si Si O Si O O O O Si O O Si Si Si O Si Si O O O O Hf Hf O Hf Hf O O O Hf Hf O O O O O O O O O O Hf O O O Hf Hf Hf O O O O O O Hf O Hf O O O O O O O O O Hf Hf Hf O O O Hf O O O Hf O O Hf Hf Hf O O Hf O O Hf O O Hf O Hf O O O O Nb O O O O Nb Nb Y O O O O Y Nb O O O Nb O Nb O O", "tags": "10001011111010010011000010101010111011110000100001011100011010100010011012111211221212221212222112122111222112121122222121111112121121222211112211111111111111111111111111", "positions_angstrom": [[0.028, 0.269, 9.978], [2.773, 7.508, 6.247], [5.548, 6.995, 7.052], [3.584, 1.217, 7.992], [2.511, 1.216, 10.333], [3.217, 6.475, 8.758], [0.934, 1.499, 10.61], [9.422, 6.507, 15.019], [6.493, 8.56, 11.16], [6.098, 10.124, 10.847], [7.65, 2.605, 9.38], [2.497, 7.604, 7.847], [6.777, 3.281, 14.609], [8.548, 8.969, 6.09], [0.393, 4.509, 6.826], [1.951, 4.994, 16.139], [6.854, 7.806, 7.563], [10.115, 5.268, 9.189], [3.937, 1.122, 9.557], [5.287, 1.434, 19.997], [9.142, 8.653, 8.66], [6.147, 5.694, 6.29], [2.276, 0.732, 5.86], [8.913, 0.657, 7.627], [4.669, 3.913, 16.905], [10.33, 0.14, 5.482], [0.213, 0.922, 14.641], [8.212, 4.478, 7.533], [1.411, 1.206, 13.592], [4.796, 1.503, 5.71], [0.544, 3.022, 10.14], [2.027, 4.667, 6.78], [2.895, 6.744, 10.307], [2.608, 2.218, 14.045], [4.935, 2.323, 10.038], [0.05, 9.358, 9.08], [6.142, 3.288, 9.557], [4.733, 10.246, 9.924], [0.396, 6.698, 17.411], [8.456, 8.46, 13.038], [6.69, 4.342, 6.99], [7.545, 0.778, 5.366], [4.416, 7.71, 6.095], [2.776, 3.269, 6.37], [2.059, 8.748, 13.584], [5.593, 3.934, 8.133], [2.401, 5.958, 5.812], [9.656, 5.201, 7.642], [9.346, 6.672, 7.031], [0.687, 1.578, 12.205], [8.824, 0.057, 6.095], [7.578, 4.695, 11.824], [1.436, 7.078, 10.951], [0.711, 8.169, 9.988], [1.202, 10.078, 6.187], [2.55, 5.073, 8.268], [4.798, 6.534, 8.412], [0.754, 5.631, 11.313], [6.435, 4.373, 10.712], [6.364, 1.635, 6.123], [9.052, 4.14, 11.431], [6.475, 1.238, 7.705], [10.378, 4.462, 10.558], [3.366, 1.736, 6.477], [7.773, 1.135, 8.689], [0.888, 9.844, 7.778], [7.147, 7.694, 12.333], [8.456, 7.984, 7.355], [6.737, 3.186, 5.878], [6.1, 7.367, 13.526], [7.37, 0.134, 9.915], [1.851, 8.677, 5.594], [4.751, 9.765, 20.208], [4.584, 2.21, 24.208], [1.29, 4.901, 18.91], [6.68, 2.759, 20.602], [1.055, 8.848, 20.416], [2.833, 1.061, 24.632], [3.507, 0.152, 18.428], [6.246, 3.456, 18.785], [2.831, 10.127, 23.105], [6.336, 10.126, 23.103], [0.753, 8.67, 14.59], [4.584, 3.463, 22.626], [0.905, 10.09, 18.793], [6.336, 8.753, 24.573], [9.834, 8.752, 24.584], [8.095, 8.715, 22.621], [6.508, 10.001, 21.049], [2.832, 6.314, 24.633], [0.18, 1.641, 17.402], [4.584, 0.738, 22.817], [9.831, 4.872, 23.109], [8.083, 5.991, 22.813], [6.335, 1.061, 24.631], [5.652, 9.326, 18.283], [9.78, 5.759, 19.11], [4.583, 7.46, 24.205], [3.393, 3.608, 15.433], [1.076, 8.714, 22.621], [8.086, 3.465, 22.624], [3.181, 10.486, 15.705], [2.371, 7.533, 19.526], [6.166, 4.809, 20.99], [1.083, 0.742, 22.816], [2.83, 4.874, 23.111], [4.582, 5.988, 22.818], [2.432, 6.335, 17.977], [2.807, 2.246, 16.915], [6.335, 3.502, 24.579], [8.319, 2.014, 19.994], [8.086, 0.741, 22.813], [5.646, 1.012, 16.985], [5.943, 6.724, 16.341], [1.082, 3.463, 22.629], [2.829, 8.754, 24.573], [6.334, 6.313, 24.632], [8.086, 2.208, 24.207], [6.334, 4.874, 23.108], [6.352, 5.126, 17.53], [4.585, 8.713, 22.621], [7.785, 6.054, 18.754], [5.459, 7.754, 20.342], [4.629, 2.28, 18.186], [7.731, 6.307, 11.8], [9.549, 4.414, 17.393], [0.579, 1.933, 19.844], [8.085, 7.46, 24.204], [9.975, 7.485, 20.088], [9.829, 3.5, 24.583], [1.354, 3.701, 20.496], [4.624, 5.991, 20.515], [1.08, 7.461, 24.206], [2.922, 4.936, 21.045], [9.83, 6.309, 24.634], [9.834, 10.122, 23.107], [9.833, 1.057, 24.634], [1.081, 5.989, 22.818], [9.461, 0.703, 19.132], [8.278, 1.112, 17.241], [10.033, 4.673, 20.816], [9.51, 2.044, 15.718], [2.833, 3.503, 24.584], [1.083, 2.207, 24.211], [2.895, 2.593, 19.418], [5.769, 0.3, 12.275], [10.288, 3.713, 14.953], [7.087, 4.143, 13.251], [4.844, 7.065, 14.904], [5.62, 9.413, 15.634], [3.508, 8.277, 14.07], [3.435, 7.736, 16.691], [2.833, 9.878, 20.974], [7.068, 10.16, 17.125], [4.107, 9.512, 16.878], [4.594, 0.604, 14.026], [7.098, 4.211, 15.908], [5.21, 2.722, 14.528], [9.811, 10.025, 20.873], [7.792, 2.01, 14.683], [7.795, 8.278, 20.4], [9.395, 8.302, 14.649], [1.604, 7.835, 12.358], [8.377, 9.219, 15.86], [4.122, 5.43, 14.595], [1.799, 1.332, 18.377], [4.389, 5.748, 18.571], [0.006, 5.217, 16.081], [2.287, 10.33, 13.219], [8.163, 9.591, 18.647]]}, "structure_after_r2SCAN": {"cell_angstrom": [10.5, 10.5, 30.0], "elements": "O Si Si O O Si Si O O Si O O Si O O O O O Si O O O O O O O O O Si O O Si O O O Si Si O O O Si O O O Si O O Si O O Si Si Si O Si O O O O Si O O Si Si Si O Si Si O O O O Hf Hf O Hf Hf O O O Hf Hf O O O O O O O O O O Hf O O O Hf Hf Hf O O O O O O Hf O Hf O O O O O O O O O Hf Hf Hf O O O Hf O O O Hf O O Hf Hf Hf O O Hf O O Hf O O Hf O Hf O O O O Nb O O O O Nb Nb Y O O O O Y Nb O O O Nb O Nb O O", "tags": "10001011111010010011000010101010111011110000100001011100011010100010011012111211221212221212222112122111222112121122222121111112121121222211112211111111111111111111111111", "positions_angstrom": [[0.075, 0.259, 9.99], [2.773, 7.508, 6.247], [5.548, 6.995, 7.052], [3.584, 1.217, 7.992], [2.571, 1.181, 10.333], [3.217, 6.475, 8.758], [1.001, 1.49, 10.597], [9.568, 6.508, 14.949], [6.601, 8.542, 11.109], [6.164, 10.095, 10.824], [7.665, 2.606, 9.36], [2.497, 7.604, 7.847], [6.951, 3.287, 14.541], [8.548, 8.969, 6.09], [0.393, 4.509, 6.826], [2.17, 5.006, 16.063], [6.854, 7.806, 7.563], [10.115, 5.268, 9.189], [3.987, 1.105, 9.547], [5.504, 1.438, 19.889], [9.142, 8.653, 8.66], [6.147, 5.694, 6.29], [2.276, 0.732, 5.86], [8.913, 0.657, 7.627], [4.856, 3.9, 16.813], [10.33, 0.14, 5.482], [0.374, 0.913, 14.612], [8.212, 4.478, 7.533], [1.563, 1.195, 13.552], [4.796, 1.503, 5.71], [0.617, 3.011, 10.1], [2.027, 4.667, 6.78], [2.908, 6.748, 10.303], [2.781, 2.187, 13.991], [4.971, 2.315, 10.035], [0.05, 9.358, 9.08], [6.163, 3.296, 9.554], [4.799, 10.234, 9.9], [0.601, 6.682, 17.308], [8.628, 8.456, 12.951], [6.69, 4.342, 6.99], [7.545, 0.778, 5.366], [4.416, 7.71, 6.095], [2.776, 3.269, 6.37], [2.183, 8.738, 13.542], [5.593, 3.934, 8.133], [2.401, 5.958, 5.812], [9.656, 5.201, 7.642], [9.346, 6.672, 7.031], [0.799, 1.601, 12.192], [8.824, 0.057, 6.095], [7.663, 4.708, 11.769], [1.448, 7.075, 10.942], [0.706, 8.15, 9.974], [1.202, 10.078, 6.187], [2.55, 5.073, 8.268], [4.798, 6.534, 8.412], [0.792, 5.611, 11.298], [6.484, 4.389, 10.69], [6.364, 1.635, 6.123], [9.11, 4.081, 11.388], [6.475, 1.238, 7.705], [10.432, 4.439, 10.531], [3.366, 1.736, 6.477], [7.773, 1.135, 8.689], [0.888, 9.844, 7.778], [7.308, 7.692, 12.268], [8.456, 7.984, 7.355], [6.737, 3.186, 5.878], [6.28, 7.367, 13.469], [7.422, 0.13, 9.904], [1.851, 8.677, 5.594], [4.974, 9.769, 20.132], [4.82, 2.241, 24.097], [1.507, 4.906, 18.821], [6.882, 2.779, 20.494], [1.272, 8.865, 20.312], [3.069, 1.092, 24.521], [3.711, 0.159, 18.344], [6.451, 3.443, 18.68], [3.067, 10.158, 22.994], [6.572, 10.156, 22.992], [0.92, 8.663, 14.605], [4.82, 3.494, 22.515], [1.112, 10.097, 18.682], [6.572, 8.784, 24.462], [10.07, 8.783, 24.473], [8.331, 8.746, 22.51], [6.74, 10.024, 20.937], [3.068, 6.345, 24.522], [0.354, 1.643, 17.319], [4.82, 0.769, 22.706], [10.067, 4.903, 22.998], [8.319, 6.021, 22.702], [6.571, 1.092, 24.52], [5.847, 9.338, 18.196], [9.993, 5.762, 19.013], [4.819, 7.491, 24.094], [3.572, 3.617, 15.351], [1.312, 8.745, 22.51], [8.322, 3.496, 22.513], [3.32, 10.43, 15.647], [2.586, 7.575, 19.374], [6.4, 4.838, 20.871], [1.319, 0.772, 22.705], [3.066, 4.904, 23.0], [4.818, 6.018, 22.707], [2.659, 6.318, 17.874], [2.995, 2.23, 16.824], [6.571, 3.533, 24.468], [8.509, 2.012, 19.886], [8.322, 0.772, 22.702], [5.801, 0.973, 16.834], [6.118, 6.709, 16.26], [1.318, 3.494, 22.518], [3.065, 8.784, 24.462], [6.57, 6.343, 24.52], [8.322, 2.239, 24.095], [6.57, 4.905, 22.997], [6.544, 5.132, 17.445], [4.821, 8.744, 22.51], [8.01, 6.041, 18.639], [5.685, 7.769, 20.236], [4.828, 2.263, 18.09], [7.88, 6.311, 11.702], [9.78, 4.385, 17.294], [0.779, 1.94, 19.751], [8.321, 7.491, 24.093], [10.207, 7.486, 19.978], [10.065, 3.531, 24.472], [1.576, 3.706, 20.397], [4.851, 6.007, 20.431], [1.316, 7.492, 24.094], [3.14, 4.969, 20.934], [10.066, 6.34, 24.522], [10.07, 10.153, 22.995], [10.069, 1.088, 24.523], [1.317, 6.02, 22.706], [9.658, 0.716, 19.022], [8.439, 1.117, 17.144], [10.261, 4.686, 20.716], [9.689, 2.09, 15.649], [3.069, 3.534, 24.473], [1.319, 2.238, 24.1], [3.104, 2.592, 19.313], [5.857, 0.273, 12.245], [10.559, 3.705, 14.865], [7.198, 4.205, 13.215], [5.004, 7.07, 14.832], [5.765, 9.361, 15.543], [3.638, 8.231, 13.957], [3.633, 7.693, 16.568], [3.044, 9.901, 20.867], [7.254, 10.145, 17.038], [4.278, 9.489, 16.811], [4.772, 0.618, 14.026], [7.303, 4.18, 15.856], [5.393, 2.723, 14.466], [10.024, 10.03, 20.752], [7.998, 2.043, 14.567], [8.036, 8.297, 20.314], [9.562, 8.29, 14.568], [1.62, 7.83, 12.344], [8.534, 9.192, 15.778], [4.305, 5.434, 14.512], [1.989, 1.337, 18.286], [4.608, 5.734, 18.491], [0.213, 5.224, 15.988], [2.404, 10.312, 13.156], [8.366, 9.598, 18.544]]}, "run_times": ["melt and quench of 2 cells with the learned potential PET-MAD, 64 runs (170 atoms): 3,307 to 7,091 s each on 4 vCPUs (AMD EPYC, Intel Xeon).", "r²SCAN relaxation, 127 runs (170 atoms): 112 to 1,051 s each on 16 vCPUs (AMD EPYC, Intel Xeon).", "HSE06 single point, 4 runs (170 atoms): 429 to 949 s each on 16 vCPUs (AMD EPYC, Intel Xeon)."]}